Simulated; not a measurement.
{"formula": "Ba2YPd3Sb4", "space_group": "P-4m2", "property": "relaxed structure and formation energy", "method": {"name": "r²SCAN+rVV10", "program": "dft"}, "notes": ["A learned potential took the relaxation's first steps, and DFT finished it. No distortion of lower symmetry was looked for, except any that an order of spins or orbitals brings, so the crystal may be unstable against one.", "The values with spin–orbit coupling rest on a further run, with no atom moved. All the others leave it out.", "The hull is built from a list of measured and predicted phases of these elements, in the same method. Most of those were relaxed by a learned potential and then loosely by DFT, which in a few left the potential's cell as it was.", "In our tests the cohesive energies of 22 transition metals missed by 0.4 eV per atom on average, and a compound carries its elements' errors in proportion.", "The states at the Fermi level are averaged over about 0.1 eV.", "A label such as Pd1 counts that element's sites, in the structure's order.", "Our list of phases has no other structure of this formula, so none was compared."], "structure": {"cell": {"a": 4.732, "c": 11.725}, "sites": [["Ba", "2g", 0, 0.5, 0.2668], ["Y", "1a", 0, 0, 0], ["Pd", "1b", 0.5, 0.5, 0], ["Pd", "2g", 0, 0.5, 0.6122], ["Sb", "1c", 0.5, 0.5, 0.5], ["Sb", "1d", 0, 0, 0.5], ["Sb", "2g", 0, 0.5, 0.8486]], "relaxed_in": "r²SCAN+rVV10", "before_relaxation": {"source": "a calculated one from the Alexandria database", "space_group": "P-4m2", "cell": {"a": 4.758, "c": 11.966}, "sites": [["Ba", "2g", 0, 0.5, 0.2649], ["Y", "1a", 0, 0, 0], ["Pd", "1b", 0.5, 0.5, 0], ["Pd", "2g", 0, 0.5, 0.6156], ["Sb", "1c", 0.5, 0.5, 0.5], ["Sb", "1d", 0, 0, 0.5], ["Sb", "2g", 0, 0.5, 0.8496]]}}, "values": {"formation_energy_eV_per_atom": -0.978, "energy_above_hull_meV_per_atom": 77, "cohesive_energy_eV_per_atom": 4.31, "band_gap_eV": 0.0, "states_at_fermi_level_per_eV_per_atom": 0.35, "unenhanced_sommerfeld_coefficient_mJ_per_K2_per_mol_of_atoms": 0.83, "density_g_per_cm3": 7.4, "volume_Å3_per_atom": 26.26, "magnetic_order": "none", "formation_energy_with_spin_orbit_eV_per_atom": -0.976, "band_gap_with_spin_orbit_eV": 0.0, "states_at_fermi_level_with_spin_orbit_per_eV_per_atom": 0.34, "dimensions_of_bonding": 3, "is_polar": false, "nearest_neighbours_Å": {"Pd–Sb": 2.71, "Y–Sb": 2.96, "Ba–Sb": 3.61}, "neighbours": {"Ba": "8 Sb (4 at 3.61 and 4 at 3.62 Å), 6 Pd (4 at 3.63 and 2 at 3.92 Å) and 2 Y at 3.92 Å", "Y": "4 Sb at 2.96 Å, 4 Pd at 3.35 Å and 4 Ba at 3.92 Å", "Pd1": "4 Sb at 2.96 Å, 4 Y at 3.35 Å and 4 Ba at 3.92 Å", "Pd2": "5 Sb (4 at 2.71 and 1 at 2.77 Å) and 4 Ba at 3.63 Å", "Sb1 and Sb2": "4 Pd at 2.71 Å, 4 Sb at 3.35 Å and 4 Ba at 3.62 Å", "Sb3": "3 Pd (1 at 2.77 and 2 at 2.96 Å), 2 Y at 2.96 Å and 4 Ba at 3.61 Å"}, "lowest_mixture_of_other_formulas": [{"formula": "BaPd2Sb2", "space_group": "P4/nmm", "share_of_atoms": 0.417, "formation_energy_eV_per_atom": -0.873, "structure_is_from": "the Materials Project"}, {"formula": "YPdSb", "space_group": "F-43m", "share_of_atoms": 0.3, "formation_energy_eV_per_atom": -1.24, "structure_is_from": "the Materials Project"}, {"formula": "Ba5Sb4", "space_group": "Cmce", "share_of_atoms": 0.15, "formation_energy_eV_per_atom": -1.316, "structure_is_from": "the Materials Project"}, {"formula": "BaPdSb2", "space_group": "Cmcm", "share_of_atoms": 0.133, "formation_energy_eV_per_atom": -0.915, "structure_is_from": "the Materials Project"}], "energy_above_that_mixture_meV_per_atom": 77}, "notes_on_the_results": {"notes": ["The formation energy is relative to bcc Ba, hcp Y (ferromagnetic in r²SCAN+rVV10, unlike the real metal; the moments lower that metal by about 40 meV per Y atom), fcc Pd (ferromagnetic in r²SCAN+rVV10, unlike the real metal; the moments lower that metal by about 10 meV per Pd atom) and rhombohedral Sb.", "No lower state came from starting with parallel spins."], "on_the_method": {"known_error": "On compounds with a large volume per atom in our tests, it missed measured formation enthalpies by 0.06 eV per atom and volumes by 1.7% on average. Its competing phases and elements may have used any of our builds. Put on one zero, their energies agreed within 0.13 meV per atom in nine of ten, but about one magnetic run in fifty ended in another state."}}, "run_times": {"relaxation_and_ground_state": ["The learned potential PET-MAD, first guess at the structure, which DFT may not use (10 atoms): 13 s on 4 vCPUs (AMD EPYC).", "r²SCAN+rVV10 single point, 5 runs (10 atoms): from 12 s (128 k-points, light settings) to 28 s (384 k-points) on 4 vCPUs (AMD EPYC), summing to 97 s.", "r²SCAN+rVV10 relaxation (10 atoms, 144 k-points, 5 steps): 16 s on 16 vCPUs (Intel Xeon).", "r²SCAN+rVV10 single point with band energies (10 atoms, 196 k-points, bands at 104 k-points): 16 s on 16 vCPUs (AMD EPYC).", "r²SCAN+rVV10 single point with density of states (10 atoms, 72 k-points, 576-point k-mesh for the density of states): 13 s on 16 vCPUs (AMD EPYC).", "r²SCAN+rVV10+SOC single point with density of states (10 atoms, 72 k-points, 576-point k-mesh for the density of states): 24 s on 16 vCPUs (AMD EPYC).", "Together these used 26 vCPU-minutes."]}}